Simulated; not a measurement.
{"material": "amorphous SiO₂/largely crystalline HfO₂ with an oxide layer of 75% W and 25% Sr", "family": "dipole layers between amorphous silica and largely crystalline hafnia", "design": {"dopant": "W", "codopant": "Sr", "share": 25}, "added_cations_1e14_per_cm2": {"Sr": 1.81, "W": 5.44}, "method": "Learned potentials made this structure. NEP89 quenched the two films, and PET-MAD relaxed them, and then, with every mass set to 25 u, melted the middle of the stack at 5000 K, held it at 3200 K for 4.5 ps, cooled it to 1400 K in 9 ps and then to 100 K, and relaxed it. r²SCAN at 500 eV (PAW, Γ point, dipole correction) then relaxed it for up to 12 steps, towards 0.12 eV/Å. Atoms tagged 0 stayed where the potentials put them, and those tagged 2 moved as one body. The undoped stacks' and crystalline oxides' values were calculated beforehand in the DFT code, with the same PAW files. A threshold shift is the vacuum step of a blank, which is the same stack with a layer of HfO₂, less this stack's.", "check_against_measurements": "This method missed its check: for six elements, differences between mean shifts were 0.32 V off, where 0.25 was allowed and predicting no change gives 0.44. That supports a large change's direction, and not its size. The other quantities are unchecked. Measured with Sr alone, in other stacks: the most negative of five caps of unknown dose (Kirsch et al., Applied Physics Letters, 2008), whose shifts were 0.25 to 0.6 V in size (Sivasubramani et al., VLSI Symposium 2007). No measured shift was compared for W.", "limits": "There is no silicon channel, gate metal or fixed charge, and the layer was put at the interface by hand. The potentials have no explicit long-range electrostatics. PET-MAD's energies favour large dipoles more than r²SCAN's do, so it probably exaggerates differences between layers. The slab's free faces can set its gap. The melt's height is fixed by an assumed volume for each oxide, which the added thickness mostly repeats.", "note": "This is one small glass. Its step scatters from glass to glass by 0.6 to 1.2 V, depending on the layer, so only the mean of many is a prediction. A state's shares are as the DFT code divides it among the atoms, and another division would give other shares.", "zero_of_the_shifts": "The blank only adds HfO₂ to HfO₂, which should shift nothing, yet its vacuum step lies 0.26 ± 0.05 V from that of the stack with no layer, for an unknown cause. So the zero of these shifts is unsure by about that much, and those from the blank were mostly more negative than the measured ones.", "threshold_shift_of_all_cells_V": {"mean": -0.501, "standard_error": 0.077, "cells": 128, "mean_from_the_stack_with_no_layer": -0.236}, "r2SCAN": {"vacuum_step_hafnia_less_silica_eV": -0.329, "slab_gap_eV": 2.805, "highest_filled_state_shares": {"Si": 0.0, "O": 0.95, "Hf": 0.05, "Sr": 0.0, "W": 0.0}, "lowest_empty_state_shares": {"Si": 0.02, "O": 0.39, "Hf": 0.02, "Sr": 0.0, "W": 0.57}, "threshold_shift_V": -1.298, "largest_force_left_eV_per_angstrom": 0.07, "dopants": {"Sr": {"effective_coordination_number": 6.79, "oxygen_bond_angstrom": 2.603, "share_of_its_oxygens_on_Si": 0.2, "share_of_its_oxygens_on_Hf": 0.47}, "W": {"effective_coordination_number": 4.57, "oxygen_bond_angstrom": 1.838, "share_of_its_oxygens_on_Si": 0.16, "share_of_its_oxygens_on_Hf": 0.4}}, "Si_O_Si_bridges": 46, "oxygens_on_one_Si": 4, "O_O_bonds": 0}, "structure_from_the_learned_potentials": {"cell_angstrom": [10.5, 10.5, 30.0], "elements": "Si Si O O Si O O Si O Si Si Si O O O O Si Si O O O O Si O O O O O Si O Si O O O O O Si O Si O Si O O O O O O O O O Si O Si Si Si Si O Si O O O O O Si Si O O O O O O Si O O O O O O Hf O O O O O Hf O O Hf O Hf O O Hf O O O Hf Hf O Hf Hf O O Hf O O O O Hf Hf O Hf Hf Hf O O O O Hf O O O O O O O Hf O Hf Hf O O Hf O O O O Hf Hf Hf O Hf O O O O O O O O O O O O Sr W O O O Sr O O O W W W W W O O O O", "tags": "1001111011100101110100101010010110101001110001111110100011100001001110101122122121122222211111211212222112122221212111122211111121222121212111221111111111111111111111111111", "positions_angstrom": [[7.113, 4.488, 12.758], [10.06, 7.42, 6.118], [2.42, 7.739, 7.256], [3.695, 8.19, 9.602], [0.081, 0.227, 13.476], [0.639, 3.515, 9.242], [1.565, 6.28, 15.223], [6.4, 3.985, 6.664], [5.528, 10.468, 10.438], [2.361, 1.53, 11.82], [8.3, 2.445, 11.231], [7.18, 6.887, 5.811], [9.618, 8.591, 7.169], [3.887, 1.176, 12.208], [2.889, 2.609, 8.18], [0.673, 9.337, 9.7], [0.571, 3.535, 10.838], [7.567, 4.879, 9.32], [6.654, 5.325, 5.721], [0.195, 4.999, 11.442], [2.307, 5.9, 5.46], [6.117, 7.909, 5.081], [5.056, 5.27, 10.715], [0.992, 3.598, 6.654], [6.261, 5.755, 9.731], [8.722, 7.001, 5.252], [9.884, 7.493, 11.202], [6.251, 1.048, 8.228], [8.091, 9.01, 7.534], [4.138, 4.279, 9.824], [3.432, 8.661, 8.106], [2.032, 0.823, 10.414], [0.349, 0.908, 17.539], [0.709, 1.144, 8.102], [7.736, 3.568, 10.234], [4.889, 4.062, 7.234], [9.401, 5.977, 11.13], [2.571, 5.163, 7.935], [4.986, 8.916, 5.706], [1.964, 7.846, 11.508], [1.529, 0.079, 9.055], [0.195, 9.57, 12.373], [0.806, 8.001, 5.214], [0.138, 6.085, 6.878], [6.625, 2.439, 6.083], [6.314, 0.17, 12.936], [7.841, 1.063, 10.566], [8.232, 5.564, 12.188], [9.923, 2.487, 11.304], [8.888, 5.763, 9.606], [3.546, 7.91, 11.18], [2.778, 10.134, 8.099], [0.566, 8.586, 11.164], [1.266, 2.675, 7.989], [3.678, 4.028, 8.3], [6.469, 0.862, 6.603], [4.216, 6.462, 11.394], [5.016, 10.477, 11.986], [7.717, 2.958, 12.676], [7.447, 4.266, 7.863], [7.717, 10.283, 6.547], [4.834, 8.659, 7.312], [3.55, 8.438, 5.019], [6.836, 0.282, 9.553], [1.484, 5.181, 6.709], [7.299, 7.582, 7.297], [1.986, 3.136, 11.587], [7.716, 9.506, 9.036], [0.443, 10.401, 15.025], [5.354, 0.035, 5.678], [4.229, 9.053, 12.098], [2.321, 7.546, 5.641], [2.446, 2.617, 19.465], [8.15, 1.283, 15.977], [3.71, 4.364, 24.93], [6.155, 7.858, 24.977], [7.849, 0.894, 21.298], [6.475, 6.106, 23.165], [7.592, 0.858, 23.445], [10.386, 3.005, 19.012], [3.754, 6.103, 22.969], [10.406, 0.97, 20.799], [2.674, 7.859, 21.344], [9.009, 9.606, 22.968], [7.593, 4.357, 23.451], [8.963, 7.858, 24.926], [3.709, 0.859, 24.92], [2.344, 7.855, 23.447], [6.15, 0.854, 24.97], [1.288, 4.394, 19.603], [2.66, 9.537, 19.414], [5.703, 0.63, 15.31], [9.349, 9.66, 20.863], [2.986, 0.091, 15.292], [8.957, 0.86, 24.922], [7.88, 7.882, 21.27], [1.454, 0.724, 19.424], [10.257, 6.106, 24.554], [10.416, 4.303, 21.127], [2.344, 4.357, 23.451], [5.008, 9.604, 24.549], [6.474, 2.608, 23.163], [1.229, 9.607, 23.167], [1.343, 7.818, 19.747], [4.962, 4.262, 20.474], [6.154, 4.353, 24.981], [10.385, 7.863, 21.196], [9.002, 2.611, 22.969], [5.006, 6.105, 24.557], [2.34, 0.858, 23.45], [3.753, 2.614, 22.971], [9.237, 6.008, 20.898], [7.595, 7.856, 23.451], [3.857, 2.671, 20.888], [1.225, 6.106, 23.16], [2.643, 2.596, 15.557], [6.365, 5.423, 16.627], [7.955, 6.122, 19.236], [6.636, 0.783, 19.524], [8.961, 4.364, 24.927], [3.757, 9.604, 22.965], [1.224, 2.607, 23.16], [2.628, 0.758, 21.294], [5.524, 9.567, 19.506], [2.528, 4.396, 21.354], [7.934, 4.325, 21.323], [9.11, 2.691, 20.749], [0.175, 9.459, 19.275], [10.256, 9.605, 24.556], [3.982, 5.932, 20.863], [0.905, 7.854, 24.977], [0.9, 0.858, 24.979], [5.006, 2.606, 24.556], [5.174, 7.488, 20.669], [0.904, 4.354, 24.977], [8.058, 2.114, 18.939], [3.713, 7.857, 24.919], [9.376, 2.48, 17.306], [10.255, 2.607, 24.554], [6.785, 7.998, 19.549], [5.122, 1.115, 20.816], [4.004, 9.59, 20.85], [6.48, 9.605, 23.157], [9.003, 6.108, 22.969], [3.952, 6.21, 16.6], [0.15, 6.135, 19.401], [1.505, 4.7, 17.439], [8.031, 9.688, 19.283], [9.019, 0.725, 13.451], [5.735, 4.454, 11.913], [3.922, 4.921, 14.24], [2.749, 0.877, 17.548], [1.3, 1.256, 13.036], [1.419, 7.764, 17.554], [9.59, 9.15, 16.973], [5.199, 5.776, 15.088], [6.713, 4.886, 14.247], [0.175, 2.521, 15.654], [9.193, 6.794, 16.365], [1.554, 4.129, 14.13], [5.387, 1.179, 17.89], [2.724, 6.114, 19.293], [5.331, 7.326, 14.404], [7.443, 0.378, 14.544], [7.94, 6.032, 17.324], [1.618, 1.234, 16.021], [2.151, 6.262, 16.862], [4.421, 0.251, 16.61], [8.716, 4.337, 17.204], [7.826, 9.286, 15.015], [4.629, 9.123, 17.006], [7.12, 7.748, 17.585]]}, "structure_after_r2SCAN": {"cell_angstrom": [10.5, 10.5, 30.0], "elements": "Si Si O O Si O O Si O Si Si Si O O O O Si Si O O O O Si O O O O O Si O Si O O O O O Si O Si O Si O O O O O O O O O Si O Si Si Si Si O Si O O O O O Si Si O O O O O O Si O O O O O O Hf O O O O O Hf O O Hf O Hf O O Hf O O O Hf Hf O Hf Hf O O Hf O O O O Hf Hf O Hf Hf Hf O O O O Hf O O O O O O O Hf O Hf Hf O O Hf O O O O Hf Hf Hf O Hf O O O O O O O O O O O O Sr W O O O Sr O O O W W W W W O O O O", "tags": "1001111011100101110100101010010110101001110001111110100011100001001110101122122121122222211111211212222112122221212111122211111121222121212111221111111111111111111111111111", "positions_angstrom": [[7.131, 4.443, 12.758], [10.06, 7.42, 6.118], [2.42, 7.739, 7.256], [3.712, 8.16, 9.584], [0.089, 0.142, 13.478], [0.658, 3.512, 9.247], [1.526, 6.08, 15.173], [6.4, 3.985, 6.664], [5.503, 10.456, 10.415], [2.355, 1.474, 11.831], [8.32, 2.408, 11.219], [7.18, 6.887, 5.811], [9.618, 8.591, 7.169], [3.884, 1.125, 12.211], [2.889, 2.609, 8.18], [0.672, 9.295, 9.654], [0.579, 3.496, 10.847], [7.582, 4.857, 9.328], [6.654, 5.325, 5.721], [0.18, 4.952, 11.436], [2.307, 5.9, 5.46], [6.117, 7.909, 5.081], [5.072, 5.232, 10.72], [0.992, 3.598, 6.654], [6.274, 5.724, 9.737], [8.722, 7.001, 5.252], [9.888, 7.462, 11.196], [6.251, 1.048, 8.228], [8.091, 9.01, 7.534], [4.147, 4.252, 9.82], [3.432, 8.661, 8.106], [2.018, 0.778, 10.421], [0.379, 0.701, 17.556], [0.709, 1.144, 8.102], [7.775, 3.533, 10.211], [4.889, 4.062, 7.234], [9.404, 5.946, 11.129], [2.571, 5.163, 7.935], [4.986, 8.916, 5.706], [1.966, 7.797, 11.458], [1.517, 0.062, 9.05], [0.231, 9.561, 12.303], [0.806, 8.001, 5.214], [0.138, 6.085, 6.878], [6.625, 2.439, 6.083], [6.33, 0.096, 12.89], [7.837, 1.037, 10.552], [8.223, 5.539, 12.173], [9.945, 2.42, 11.275], [8.9, 5.745, 9.596], [3.552, 7.866, 11.163], [2.778, 10.134, 8.099], [0.574, 8.545, 11.124], [1.266, 2.675, 7.989], [3.678, 4.028, 8.3], [6.469, 0.862, 6.603], [4.224, 6.423, 11.38], [5.013, 10.431, 11.971], [7.762, 2.927, 12.661], [7.447, 4.266, 7.863], [7.717, 10.283, 6.547], [4.834, 8.659, 7.312], [3.55, 8.438, 5.019], [6.822, 0.266, 9.553], [1.484, 5.181, 6.709], [7.299, 7.582, 7.297], [1.984, 3.079, 11.596], [7.704, 9.494, 9.029], [0.469, 10.186, 14.983], [5.354, 0.035, 5.678], [4.23, 9.009, 12.077], [2.321, 7.546, 5.641], [2.411, 2.324, 19.434], [8.192, 0.884, 16.02], [3.774, 4.065, 24.905], [6.219, 7.56, 24.953], [7.894, 0.601, 21.275], [6.539, 5.808, 23.14], [7.656, 0.56, 23.42], [10.3, 2.882, 18.942], [3.818, 5.804, 22.944], [10.441, 0.723, 20.724], [2.741, 7.554, 21.32], [9.073, 9.307, 22.944], [7.656, 4.059, 23.426], [9.027, 7.56, 24.901], [3.773, 0.56, 24.896], [2.407, 7.557, 23.422], [6.214, 0.555, 24.945], [1.305, 4.126, 19.563], [2.733, 9.202, 19.392], [5.734, 0.357, 15.287], [9.4, 9.399, 20.84], [3.018, -0.074, 15.25], [9.02, 0.562, 24.897], [7.929, 7.577, 21.228], [1.53, 0.384, 19.408], [10.321, 5.807, 24.53], [10.47, 4.026, 21.115], [2.407, 4.059, 23.427], [5.072, 9.306, 24.524], [6.538, 2.31, 23.138], [1.293, 9.308, 23.142], [1.376, 7.527, 19.739], [4.965, 3.955, 20.398], [6.218, 4.055, 24.956], [10.44, 7.595, 21.183], [9.066, 2.313, 22.944], [5.07, 5.806, 24.532], [2.404, 0.56, 23.425], [3.817, 2.316, 22.946], [9.262, 5.72, 20.872], [7.659, 7.557, 23.426], [3.857, 2.391, 20.851], [1.288, 5.807, 23.135], [2.647, 2.393, 15.754], [6.304, 5.309, 16.63], [7.977, 5.813, 19.167], [6.672, 0.494, 19.532], [9.025, 4.065, 24.902], [3.82, 9.305, 22.94], [1.287, 2.308, 23.135], [2.667, 0.442, 21.254], [5.588, 9.272, 19.529], [2.565, 4.099, 21.325], [7.974, 4.047, 21.283], [9.148, 2.428, 20.714], [0.226, 9.186, 19.257], [10.32, 9.307, 24.531], [4.005, 5.63, 20.825], [0.969, 7.556, 24.952], [0.963, 0.56, 24.954], [5.069, 2.308, 24.531], [5.233, 7.133, 20.571], [0.968, 4.056, 24.952], [8.072, 1.817, 18.904], [3.776, 7.558, 24.894], [9.346, 2.237, 17.286], [10.318, 2.308, 24.529], [6.844, 7.711, 19.514], [5.141, 0.848, 20.781], [4.048, 9.282, 20.835], [6.543, 9.306, 23.132], [9.066, 5.81, 22.944], [3.908, 6.033, 16.568], [0.154, 5.868, 19.38], [1.481, 4.474, 17.38], [8.085, 9.413, 19.267], [9.024, 0.621, 13.448], [5.756, 4.405, 11.903], [3.934, 4.611, 14.276], [2.77, 0.486, 17.556], [1.308, 1.205, 13.07], [1.389, 7.534, 17.54], [9.515, 8.903, 16.967], [5.151, 5.591, 15.073], [6.735, 4.797, 14.254], [0.161, 2.234, 15.625], [9.26, 6.496, 16.336], [1.522, 3.859, 14.24], [5.404, 0.873, 17.875], [2.718, 5.828, 19.266], [5.185, 7.113, 14.313], [7.458, 0.131, 14.515], [7.96, 5.782, 17.269], [1.63, 0.991, 16.046], [2.105, 6.049, 16.815], [4.448, -0.034, 16.599], [8.582, 4.039, 17.047], [7.836, 9.0, 14.829], [4.675, 8.83, 16.947], [7.259, 7.555, 17.54]]}, "run_times": ["melt and quench of 2 cells with the learned potential PET-MAD, 64 runs (172 atoms): 2,326 to 5,954 s each on 4 vCPUs (AMD EPYC, Intel Xeon).", "r²SCAN relaxation, 128 runs (172 atoms): 147 to 1,812 s each on 16 vCPUs (AMD EPYC, Intel Xeon).", "HSE06 single point, 4 runs (172 atoms): 486 to 867 s each on 16 vCPUs (AMD EPYC, Intel Xeon)."]}